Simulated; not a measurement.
{"formula": "KCaP3O9", "space_group": "P-6c2", "property": "electric field gradients and quadrupole couplings", "method": {"name": "r²SCAN", "program": "dft", "known_error": "In our tests on 74 crystals, 83 quadrupole couplings of various elements lay typically 10% from the measured ones, and within 25% four times in five, though small ones can be far off."}, "notes": ["The gradients are for atoms at rest. Vzz is the tensor's principal value of largest size. A coupling is the size of eQVzz/h, for the isotope's tabulated quadrupole moment Q (Stone, IAEA, INDC(NDS)-0833, 2021). A site's number counts its element's sites in the structure's order.", "The remaining notes are on the crystal's structure and ground state.", "The gap in r²SCAN is typically 20 to 30% too narrow, by our tests."], "caution": "Some of these results are doubtful; see the notes after them.", "structure": {"cell": {"a": 6.813, "c": 10.429}, "sites": [["K", "2a", 0, 0, 0], ["Ca", "2c", "1/3", "2/3", 0], ["P", "6k", 0.4352, 0.0641, 0.25], ["O", "6k", 0.4402, 0.3016, 0.25], ["O", "12l", 0.0541, 0.3845, 0.1275]], "relaxed_in": "r²SCAN", "starting_structure": "a measured one from the Crystallography Open Database"}, "values": {"sites": {"K": {"Vzz_1e21_V_per_m2": 1.56, "asymmetry": 0.0, "Vzz_axis": "along c", "isotope": "39K", "quadrupole_coupling_size_MHz": 2.27, "highest_NQR_line_MHz": 1.14}, "Ca": {"Vzz_1e21_V_per_m2": -0.38, "asymmetry": 0.0, "isotope": "43Ca", "quadrupole_coupling_size_MHz": 0.371, "highest_NQR_line_MHz": 0.079}, "P": {"Vzz_1e21_V_per_m2": -7.72, "asymmetry": 0.88}, "O1": {"Vzz_1e21_V_per_m2": 13.9, "asymmetry": 0.45, "isotope": "17O", "quadrupole_coupling_size_MHz": 8.58, "highest_NQR_line_MHz": 2.48}, "O2": {"Vzz_1e21_V_per_m2": 8.32, "asymmetry": 0.29, "isotope": "17O", "quadrupole_coupling_size_MHz": 5.15, "highest_NQR_line_MHz": 1.52}}}, "ground_state": {"method": "r²SCAN", "program": "dft", "energy_above_hull_meV_per_atom": 1, "magnetic_order": "none"}, "notes_on_the_results": {"notes": ["Where the asymmetry is near 1, Vzz's sign and axis say little."]}, "run_times": {"this_property": ["r²SCAN single point with electric field gradients (28 atoms, 144 k-points): 34 s on 4 vCPUs (AMD EPYC)."]}}